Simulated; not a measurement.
{"series": "The resistivity of foreign atoms on the Ca site of CaSi", "what_changes": "the foreign element", "about": "These values are gathered from the members' own records, and the series may have further members that aren't given here. A pair of members is compared in the methods that have both. The methods disagree on it if two put it in opposite orders, each by more than any stated margin, and it's otherwise too close to tell if one is within that margin. Signs are counted likewise. A percentage is null where the mean size is within the margin. Agreement between methods doesn't show that they're right.", "quantities": [{"quantity": "the added resistivity in the dilute limit, in µΩ·cm per at.%, as a mean over directions", "methods_and_checks": ["The cold residual resistivity of a lone relaxed defect, by plane-wave PAW DFT, with no spin–orbit coupling. This method passed its lab check on elemental metals. The main method differed from the measured residual resistivities of 67 solutes and vacancies, in 12 elemental metals, by 30% on average, where our limit for passing is 35%. The 6 vacancies were off by a factor of 1.6 on average (5 too high), and the 12 solutes in cobalt by a factor of 1.6 on average (11 too low). The worst was a magnetic solute, too low by a factor of 4.9 in r²SCAN, but within a quarter in three other functionals. The main method differed from 6 less certain values, among them Ru's only two, by a factor of 2.3 on average. We found no measurement for Rh, Ir or a compound."], "members": [{"member": "C beside a vacancy on the Ca site", "note": "In r²SCAN it's only metastable, since the same atoms are 0.39 eV lower as a pair: C in a hole 3.3 Å from a vacancy on the Ca site.", "r²SCAN": 66.1, "PBEsol": 55.0, "RPBE": 58.4, "LAK": 81.0}, {"member": "N bound to a vacancy on the Ca site", "r²SCAN": 75.7, "PBEsol": 62.1, "RPBE": 65.3, "LAK": 93.0}, {"member": "O beside a vacancy on the Ca site", "note": "In r²SCAN it's only metastable, since the same atoms are 0.47 eV lower as a pair: O in a hole 3.5 Å from a vacancy on the Ca site.", "r²SCAN": 58.6, "PBEsol": 49.5, "RPBE": 51.5, "LAK": 70.4}, {"member": "Cl bound to a vacancy on the Ca site", "r²SCAN": 67.3, "PBEsol": 55.5, "RPBE": 57.1, "LAK": 83.0}], "agreement": {"margin": 0.1, "all methods": {"on_each_member's_sign": {"agree": 4, "disagree": 0}, "on_each_pair's_order": {"agree": 5, "disagree": 1}}, "PBEsol against r²SCAN": {"on_each_member's_sign": {"agree": 4, "disagree": 0}, "on_each_pair's_order": {"agree": 6, "disagree": 0}, "mean_difference": -11.4, "mean_absolute_difference_as_percent_of_the_mean_size": 17.0, "mean_absolute_difference_in_changes_between_members_as_percent_of_their_mean_size": 27.0}, "RPBE against r²SCAN": {"on_each_member's_sign": {"agree": 4, "disagree": 0}, "on_each_pair's_order": {"agree": 5, "disagree": 1}, "mean_difference": -8.85, "mean_absolute_difference_as_percent_of_the_mean_size": 13.2, "mean_absolute_difference_in_changes_between_members_as_percent_of_their_mean_size": 23.6}, "LAK against r²SCAN": {"on_each_member's_sign": {"agree": 4, "disagree": 0}, "on_each_pair's_order": {"agree": 6, "disagree": 0}, "mean_difference": 14.9, "mean_absolute_difference_as_percent_of_the_mean_size": 22.3, "mean_absolute_difference_in_changes_between_members_as_percent_of_their_mean_size": 33.0}}}]}